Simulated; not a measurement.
{"formula": "Ho5Zr3Ni16As12", "space_group": "P-62m", "property": "Bader charges", "method": {"name": "r²SCAN, with Bader's analysis of the density", "program": "our DFT code", "known_error": "In our tests on ten compounds of lanthanides with 4f in the core, our DFT code's charge on the lanthanide was 0.03 to 0.08 e higher than VASP's, and no other element's differed by more."}, "notes": ["Sites are numbered by element in the order of the structure's list, and are given only where an element's atoms differ by 0.05 e or more.", "A Bader charge is not an oxidation state: in a salt it's usually smaller, and in an alloy it also counts how the atoms share the space.", "Our own script averages the atoms' charges, and gives any maximum of the density on a bond between two like atoms of a non-metal or metalloid to those atoms.", "Electrons between the atoms, as in an electride, count as an atom's unless the density has a maximum there.", "The remaining notes are on the crystal's structure and ground state.", "Ho is calculated as trivalent, with its 4f electrons held in the core, so their moment and levels are left out. Its PAW file is pslibrary's, regenerated with an added f projector that was set by agreement with VASP."], "structure": {"cell": {"a": 12.653, "c": 3.897}, "sites": [["Ho", "2c", "1/3", "2/3", 0], ["Ho", "3g", 0.1849, 0, 0.5], ["Zr", "3f", 0.5661, 0, 0], ["Ni", "1a", 0, 0, 0], ["Ni", "3g", 0.7248, 0, 0.5], ["Ni", "6j", 0.1843, 0.8079, 0], ["Ni", "6k", 0.1207, 0.485, 0.5], ["As", "3f", 0.3568, 0, 0], ["As", "3f", 0.8223, 0, 0], ["As", "6k", 0.1737, 0.6954, 0.5]], "relaxed_in": "r²SCAN", "starting_structure": "a calculated one from the Materials Project"}, "values": {"mean_charges_e": {"Ho": 1.66, "Zr": 1.64, "Ni": -0.17, "As": -0.87}, "charges_of_unlike_sites_e": {"Ni1": -0.54, "Ni2": -0.19, "Ni3": -0.13, "Ni4": -0.14, "As1": -0.87, "As2": -0.78, "As3": -0.92}, "mean_basin_volumes_Å3": {"Ho": 15.4, "Zr": 13.0, "Ni": 12.8, "As": 18.3}}, "ground_state": {"method": "r²SCAN", "program": "our DFT code", "energy_above_hull_meV_per_atom": 0, "magnetic_order_without_4f_moments": "none"}, "run_times": {"this_property": ["Our DFT code, r²SCAN single point with Bader charges (36 atoms, 208 k-points): 4.3 min on 16 vCPUs (Intel Xeon)."]}}